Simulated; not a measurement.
{"formula": "Ba2NiPd3Sb4", "space_group": "P-4m2", "property": "Bader charges", "method": {"name": "r²SCAN, with Bader's analysis of the density", "program": "our DFT code", "known_error": "In our tests on over 100 crystals, our DFT code's and VASP's mean charges of an element differed by 0.01 e in the median, and by about 0.3 e at most, in perchlorates, where our DFT code's match a calculation with all the electrons."}, "notes": ["Sites are numbered by element in the order of the structure's list, and are given only where an element's atoms differ by 0.05 e or more.", "A Bader charge is not an oxidation state: in a salt it's usually smaller, and in an alloy it also counts how the atoms share the space.", "Our own script averages the atoms' charges, and gives any maximum of the density on a bond between two like atoms of a non-metal or metalloid to those atoms.", "Electrons between the atoms, as in an electride, count as an atom's unless the density has a maximum there.", "The values leave out spin–orbit coupling."], "values": {"mean_charges_e": {"Ba": 1.29, "Ni": -0.17, "Pd": -0.63, "Sb": -0.13}, "charges_of_unlike_sites_e": {"Pd1": -0.57, "Pd2": -0.66, "Sb1": 0.01, "Sb2": 0.01, "Sb3": -0.27}, "mean_basin_volumes_Å3": {"Ba": 25.8, "Ni": 17.0, "Pd": 22.1, "Sb": 26.4}}, "structure": {"cell": {"a": 4.725, "c": 10.774}, "sites": [["Ba", "2g", 0, 0.5, 0.2426], ["Ni", "1a", 0, 0, 0], ["Pd", "1b", 0.5, 0.5, 0], ["Pd", "2g", 0, 0.5, 0.6264], ["Sb", "1c", 0.5, 0.5, 0.5], ["Sb", "1d", 0, 0, 0.5], ["Sb", "2g", 0, 0.5, 0.8832]], "relaxed_in": "r²SCAN", "starting_structure": "a calculated one from the Alexandria database"}, "ground_state": {"method": "r²SCAN", "program": "our DFT code", "energy_above_hull_meV_per_atom": 25, "magnetic_order": "none"}, "run_times": {"this_property": ["Our DFT code, r²SCAN single point with Bader charges (10 atoms, 384 k-points): 68 s on 4 vCPUs (AMD EPYC)."]}}